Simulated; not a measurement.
{"material": "P4/mmm TiAl(001) on Fd-3m LaRu₂(100)", "family": "joints between two conductors", "design": {"substrate": "LaRu2", "film": "TiAl", "fit": 1}, "method": "One abrupt interface between two stoichiometric slabs in vacuum, at 0 K, with the film strained to the substrate. Indices are on the axes of each space group's standard setting. Each crystal was relaxed beforehand in r²SCAN+rVV10 in VASP. The learned potential PET-MAD ranked its faces and endings, and with D3 chose the arrangement, and but for magnetic metals and some other magnets set the film's thinning and inner displacements and each slab's far face, which DFT holds as they are. r²SCAN+rVV10 in our DFT code (PAW, 480 eV, dipole correction) relaxed up to 6 Å on each side of the interface, and the same atoms of each slab alone, for up to three pairs of endings. The values are those of the pair with the highest work of separation less the cost of its two cuts, which is the potential's less what the bare slabs gain in DFT.", "check_against_measurements": {"summary": "The works were compared with published values for 30 pairs. The 6 pairs of solid elements, whose values rest on estimated surface energies, were 0.27 J/m² off (root mean square), but the 24 of a metal on a carbide, nitride or boride, mostly measured as liquid drops and then raised by 28% (the median by which the solid metals' calculated surface energies exceed their liquids' measured surface tensions), were 1.3 J/m² too high on average, and their differences hardly beat predicting none (1.15 against 1.26 J/m²). The work functions of 41 faces, nearly all of elements, were 0.31 eV off, and 0.11 eV too low on average. Works between other compounds, and the distance, are unchecked. About a fifth of the library was added after this comparison: most of its magnets, ordered alloys and semimetals, every crystal of over 24 atoms, and those with Pr, Nd or a noble gas.", "properties": {"work of separation": {"bar": "missed, with an error in a change of 1.18 J/m², against a bar of 0.45 and 1.44 for predicting no change", "least_change_taken_as_resolved": "1.45 J/m²"}, "contact potential": {"bar": "missed, with an error in a change of 0.41 eV, against a bar of 0.30 and 0.82 for predicting no change", "least_change_taken_as_resolved": "0.45 eV"}}}, "warnings": ["Nothing tests how far the two crystals would react in time, or whether this interface could be grown. Other faces, endings or oxygen contents can give very different values."], "substrate": {"formula": "LaRu2", "space_group": "Fd-3m", "lattice_lengths_A": [7.657, 7.657, 7.657], "face": "(100)", "cells_in_the_ending": 1, "outer_planes_before_relaxing": "Ru₂, La at 1.0 Å, Ru₂ at 1.9 Å, La at 2.9 Å", "on_the_relaxed_bare_face": "each element's outermost atom lies at a depth of 0.0 Å for La and 0.1 Å for Ru", "bare_work_function_eV": 3.71}, "film": {"formula": "TiAl", "space_group": "P4/mmm", "lattice_lengths_A": [2.806, 2.806, 4.061], "face": "(001)", "cells_in_the_ending": 1, "outer_planes_before_relaxing": "Ti, Al at 2.0 Å", "on_the_relaxed_bare_face": "each element's outermost atom lies at a depth of 0.0 Å for Ti and 2.0 Å for Al", "note": "The lattice lengths are the unstrained crystal's, and the bare levels the strained film's.", "bare_work_function_eV": 4.64}, "fit": "4 cells of TiAl(001) on 1 of LaRu₂(100), with [010] along [011], in 29.3 Å² and 45 atoms; the film is strained by −3.5% and −3.5% in the plane and +3.8% along its normal", "values": {"work_of_separation_J_per_m2": 4.54, "shortest_distance_across_A": 2.43, "contact_potential_eV": 0.93}, "standard_errors": {}, "definitions": {"work_of_separation_J_per_m2": "The energy to part the interface into two relaxed slabs, with the film still strained.", "shortest_distance_across_A": "The shortest distance between an atom of the substrate and one of the film.", "contact_potential_eV": "The film's work function less the substrate's, on the bare faces that join."}, "search": ["the learned potential PET-MAD, with D3's dispersion, relaxed 48 placings of 6 pairs of endings, and has a work of separation of 4.48 J/m² for this one", "LaRu₂ ends, before relaxing and in one cell of its face, in Ru₂, La at 1.0 Å, Ru₂ at 1.9 Å, La at 2.9 Å", "TiAl ends, before relaxing and in one cell of its face, in Ti, Al at 2.0 Å"], "other_endings": ["in the same DFT with TiAl ending in Al, Ti at 2.0 Å, which ranks 0.37 J/m² behind: contact potential +0.65 eV and work of separation 4.20 J/m², with a bare work function of 4.36 eV for TiAl and Al–Ru nearest across (its joined cell's furthest atom, of Ru, moved 0.18 Å)", "in the same DFT with LaRu₂ ending in La, Ru₂ at 1.0 Å, La at 1.9 Å, Ru₂ at 2.9 Å, which ranks 1.03 J/m² behind: contact potential +2.02 eV and work of separation 3.44 J/m², with a bare work function of 2.63 eV for LaRu₂ and Ti–Ru nearest across (its joined cell's furthest atom, of La, moved 0.72 Å)"], "bonding": "shortest distance across 2.43 Å (Ti–Ru, the film's atom first); contacts within 1.17 times their covalent radii and 0.7 Å of both atoms' shortest: Ti–Ru 27.3 per nm² at 2.43–2.89 Å", "structure": {"cell_A": [[5.415, 0.0, 0.0], [0.0, 5.415, 0.0], [0.0, 0.0, 38.4]], "symbols": "La Ru Ru La Ru Ru La Ru Ru La Ru Ru La Ru Ru La Ru Ru La Ru Ru Al Ti Al Ti Al Ti Al Ti Al Ti Al Ti Al Ti Al Ti Al Ti Al Ti Al Ti Al Ti", "substrate_atoms": 21, "positions_from_the_learned_potential_A": [[2.69, 5.4, 6.96], [5.4, 3.93, 7.99], [0.0, 1.44, 7.99], [2.71, 2.7, 8.89], [4.02, 5.4, 9.67], [1.4, 5.41, 9.67], [5.41, 2.7, 10.79], [2.7, 1.3, 11.72], [2.71, 4.08, 11.72], [0.0, 0.0, 12.61], [1.35, 2.71, 13.57], [4.06, 2.71, 13.57], [2.7, 5.41, 14.57], [5.4, 4.09, 15.46], [5.41, 1.32, 15.41], [2.7, 2.71, 16.34], [4.16, 5.41, 17.48], [1.24, 5.41, 17.49], [5.41, 2.67, 18.3], [2.7, 1.38, 19.25], [2.7, 4.01, 19.18], [5.41, 3.71, 31.44], [4.06, 5.06, 29.43], [5.41, 3.71, 27.32], [4.06, 5.06, 25.24], [5.41, 3.73, 23.12], [4.05, 5.06, 20.9], [2.7, 3.71, 31.44], [1.35, 5.06, 29.43], [2.7, 3.71, 27.32], [1.35, 5.06, 25.24], [2.7, 3.74, 23.16], [1.37, 5.07, 20.9], [5.41, 1.0, 31.44], [4.06, 2.35, 29.43], [5.41, 1.0, 27.32], [4.06, 2.35, 25.22], [5.41, 0.98, 23.12], [4.01, 2.35, 21.15], [2.7, 1.0, 31.44], [1.35, 2.35, 29.43], [2.7, 1.0, 27.32], [1.35, 2.35, 25.22], [2.7, 0.98, 23.16], [1.38, 2.36, 21.16]], "relaxed_positions_A": [[2.69, 5.4, 6.96], [5.4, 3.93, 7.99], [0.0, 1.44, 7.99], [2.71, 2.7, 8.89], [4.02, 5.4, 9.67], [1.4, 5.41, 9.67], [5.41, 2.7, 10.79], [2.7, 1.3, 11.72], [2.71, 4.08, 11.72], [0.0, 0.0, 12.61], [1.35, 2.71, 13.57], [4.06, 2.71, 13.57], [2.7, 5.41, 14.58], [5.41, 4.09, 15.5], [5.41, 1.37, 15.45], [2.7, 2.72, 16.34], [4.13, 5.44, 17.48], [1.28, 5.45, 17.48], [5.41, 2.71, 18.3], [2.7, 1.37, 19.31], [2.7, 4.0, 19.22], [5.41, 3.7, 31.48], [4.05, 5.05, 29.47], [5.41, 3.7, 27.36], [4.06, 5.05, 25.28], [5.41, 3.72, 23.17], [4.05, 5.05, 20.94], [2.7, 3.7, 31.48], [1.35, 5.05, 29.47], [2.7, 3.7, 27.36], [1.35, 5.05, 25.28], [2.7, 3.73, 23.18], [1.35, 5.05, 20.94], [5.41, 1.0, 31.48], [4.05, 2.35, 29.47], [5.41, 0.99, 27.36], [4.06, 2.35, 25.27], [5.41, 0.97, 23.17], [4.03, 2.33, 21.16], [2.7, 1.0, 31.48], [1.35, 2.35, 29.47], [2.7, 0.99, 27.36], [1.34, 2.35, 25.27], [2.7, 0.97, 23.18], [1.37, 2.33, 21.16]], "largest_force_eV_per_A": 0.046}, "run_times": ["structure search with the learned potential PET-MAD and D3 (45 atoms): 142 s on 16 vCPUs (AMD EPYC).", "r²SCAN+rVV10 relaxation of a slab in our DFT code, 7 runs (21 to 45 atoms): 35 to 116 s each on 16 vCPUs (AMD EPYC, Intel Xeon).", "r²SCAN+rVV10 single point of a slab in our DFT code, 7 runs (21 to 45 atoms): 15 to 71 s each on 16 vCPUs (AMD EPYC, Intel Xeon)."]}